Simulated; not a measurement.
{"material": "amorphous Ge₀.₈B₀.₂O₁.₉ on 4H-SiC", "family": "amorphous insulators on GaN and silicon carbide", "design": {"channel": "4H-SiC", "host": "Ge", "guest": "B", "share": 0.2, "nitrogen": 0}, "what": "one periodic stack of amorphous Ge₀.₈B₀.₂O₁.₉ and 4H-SiC(0001), with two interfaces", "formula": "B8C120Ge32H24O88Si120", "method": "Quenched from the melt with the learned potential PET-MAD, and partly relaxed in r²SCAN with the channel's inner planes held. The barriers use this stack's line-up, HSE06 edges for the channel, and dielectric-dependent PBE0 edges for the vibrating glass. The channel is two mirrored halves, whose backs are capped with hydrogen and face each other across a gap.", "check_against_measurements": {"summary": "Barriers for holes were compared with 18 photoemission values from three groups, mostly of simple oxides on GaN. A change of insulator within one group's values was 0.63 eV off, against 1.03 eV for predicting no change, but among the metal oxides alone it was hardly better than predicting no change. Barriers for electrons failed the same check (1.6 eV off, no better than no change), and oxynitrides, the interface's own dipole and the other properties are unchecked.", "properties": {"barrier for holes": {"bar": "missed, with an error in a change of 0.63 eV, where 0.5 was allowed and predicting no change gives 1.03", "least_change_taken_as_resolved": "0.65 eV"}}, "failed": {"barrier for electrons": "an error in a change of 1.63 eV, against a bar of 0.50 and 1.60 for predicting no change"}}, "known_limit": "Against 12 measured cases on GaN and SiC, ten of this method's conduction edges were within about 0.8 eV, as often high as low. MgO's was about 3 eV too low, and that of an oxide of Al and Ti 1.5 eV too high. So a change in the barrier for electrons between insulators was no better than predicting none.", "caveats": ["By our own rule, a cell is partly crystallised if its cations' strongest Bragg peak is over half a perfect crystal's. Glassy ones have 0.15 to 0.4 of it, and some lie between.", "The hybrid's gaps of these glasses can miss those of real films by about 2 eV either way. Silica's is 9.9 eV against a measured 8.9 (Afanas'ev and Stesmans, 2000), and MgO's barriers on GaN are 2.3 eV for holes and 0.1 for electrons, against a measured 1.2 and 2.8 (Supardan and colleagues, 2019)."], "quench_ps": 14.4, "partly_crystallised": false, "strongest_bragg_peak_of_the_cations": 0.177, "barriers_ev": {"electrons": 0.822, "holes": 3.369}, "r2scan_gap_at_one_k_point_ev": 0.002, "largest_force_left_ev_angstrom": 0.121, "structure_from_learned_potential": {"lattice_angstrom": [[9.228, 5.328, 0.0], [-9.228, 5.328, 0.0], [0.0, 0.0, 47.0]], "sites_fractional": [["Si", 0.0006, 0.5064, 0.5845], ["Si", 0.1643, 0.8325, 0.5827], ["Si", 0.002, 0.0009, 0.5827], ["Si", 0.1652, 0.3318, 0.5831], ["Si", 0.3331, 0.668, 0.5818], ["Si", 0.3316, 0.1672, 0.5836], ["Si", 0.5008, 0.5038, 0.5833], ["Si", 0.6627, 0.8322, 0.5816], ["Si", 0.4948, 0.9924, 0.5829], ["Si", 0.6676, 0.3303, 0.5866], ["Si", 0.8277, 0.6641, 0.5819], ["Si", 0.8299, 0.1619, 0.5823], ["C", 0.1654, 0.6669, 0.5691], ["C", 0.3312, 0.0005, 0.5699], ["C", 0.1667, 0.1672, 0.5687], ["C", 0.3318, 0.4986, 0.5698], ["C", 0.4985, 0.8317, 0.5676], ["C", 0.5018, 0.334, 0.5715], ["C", 0.6645, 0.6669, 0.5684], ["C", 0.8335, 0.9977, 0.5692], ["C", 0.6632, 0.1643, 0.5704], ["C", 0.8309, 0.497, 0.5703], ["C", 0.997, 0.8319, 0.5694], ["C", 0.9983, 0.3353, 0.571], ["Si", 0.1661, 0.6665, 0.5295], ["Si", 0.3329, 0.0002, 0.5298], ["Si", 0.1668, 0.1668, 0.5293], ["Si", 0.3331, 0.4995, 0.5297], ["Si", 0.4998, 0.8332, 0.5288], ["Si", 0.5009, 0.3334, 0.5306], ["Si", 0.6661, 0.6666, 0.5291], ["Si", 0.8334, 0.9994, 0.5294], ["Si", 0.6658, 0.1667, 0.5302], ["Si", 0.8325, 0.4986, 0.5301], ["Si", 0.9994, 0.8332, 0.5296], ["Si", 0.9998, 0.3343, 0.5302], ["C", 0.1667, 0.5, 0.5162], ["C", 0.3333, 0.8333, 0.5162], ["C", 0.1667, 1.0, 0.5162], ["C", 0.3333, 0.3333, 0.5162], ["C", 0.5, 0.6667, 0.5162], ["C", 0.5, 0.1667, 0.5162], ["C", 0.6667, 0.5, 0.5162], ["C", 0.8333, 0.8333, 0.5162], ["C", 0.6667, 1.0, 0.5162], ["C", 0.8333, 0.3333, 0.5162], ["C", 0.0, 0.6667, 0.5162], ["C", 0.0, 0.1667, 0.5162], ["Si", 0.1667, 0.5, 0.4759], ["Si", 0.3333, 0.8333, 0.4759], ["Si", 0.1667, 1.0, 0.4759], ["Si", 0.3333, 0.3333, 0.4759], ["Si", 0.5, 0.6667, 0.4759], ["Si", 0.5, 0.1667, 0.4759], ["Si", 0.6667, 0.5, 0.4759], ["Si", 0.8333, 0.8333, 0.4759], ["Si", 0.6667, 1.0, 0.4759], ["Si", 0.8333, 0.3333, 0.4759], ["Si", 0.0, 0.6667, 0.4759], ["Si", 0.0, 0.1667, 0.4759], ["C", 0.1667, 0.6667, 0.4625], ["C", 0.3333, 0.0, 0.4625], ["C", 0.1667, 0.1667, 0.4625], ["C", 0.3333, 0.5, 0.4625], ["C", 0.5, 0.8333, 0.4625], ["C", 0.5, 0.3333, 0.4625], ["C", 0.6667, 0.6667, 0.4625], ["C", 0.8333, 0.0, 0.4625], ["C", 0.6667, 0.1667, 0.4625], ["C", 0.8333, 0.5, 0.4625], ["C", 0.0, 0.8333, 0.4625], ["C", 0.0, 0.3333, 0.4625], ["Si", 0.1667, 0.6667, 0.4223], ["Si", 0.3333, 0.0, 0.4223], ["Si", 0.1667, 0.1667, 0.4223], ["Si", 0.3333, 0.5, 0.4223], ["Si", 0.5, 0.8333, 0.4223], ["Si", 0.5, 0.3333, 0.4223], ["Si", 0.6667, 0.6667, 0.4223], ["Si", 0.8333, 0.0, 0.4223], ["Si", 0.6667, 0.1667, 0.4223], ["Si", 0.8333, 0.5, 0.4223], ["Si", 0.0, 0.8333, 0.4223], ["Si", 0.0, 0.3333, 0.4223], ["C", 1.0, 0.5, 0.4091], ["C", 0.1667, 0.8333, 0.4091], ["C", 0.0, 0.0, 0.4091], ["C", 0.1667, 0.3333, 0.4091], ["C", 0.3333, 0.6667, 0.4091], ["C", 0.3333, 0.1667, 0.4091], ["C", 0.5, 0.5, 0.4091], ["C", 0.6667, 0.8333, 0.4091], ["C", 0.5, 1.0, 0.4091], ["C", 0.6667, 0.3333, 0.4091], ["C", 0.8333, 0.6667, 0.4091], ["C", 0.8333, 0.1667, 0.4091], ["Si", 1.0, 0.5, 0.3688], ["Si", 0.1667, 0.8333, 0.3688], ["Si", 0.0, 0.0, 0.3688], ["Si", 0.1667, 0.3333, 0.3688], ["Si", 0.3333, 0.6667, 0.3688], ["Si", 0.3333, 0.1667, 0.3688], ["Si", 0.5, 0.5, 0.3688], ["Si", 0.6667, 0.8333, 0.3688], ["Si", 0.5, 1.0, 0.3688], ["Si", 0.6667, 0.3333, 0.3688], ["Si", 0.8333, 0.6667, 0.3688], ["Si", 0.8333, 0.1667, 0.3688], ["C", 0.1667, 0.6667, 0.3554], ["C", 0.3333, 0.0, 0.3554], ["C", 0.1667, 0.1667, 0.3554], ["C", 0.3333, 0.5, 0.3554], ["C", 0.5, 0.8333, 0.3554], ["C", 0.5, 0.3333, 0.3554], ["C", 0.6667, 0.6667, 0.3554], ["C", 0.8333, 0.0, 0.3554], ["C", 0.6667, 0.1667, 0.3554], ["C", 0.8333, 0.5, 0.3554], ["C", 0.0, 0.8333, 0.3554], ["C", 0.0, 0.3333, 0.3554], ["H", 0.1667, 0.6667, 0.3326], ["H", 0.3333, 0.0, 0.3326], ["H", 0.1667, 0.1667, 0.3326], ["H", 0.3333, 0.5, 0.3326], ["H", 0.5, 0.8333, 0.3326], ["H", 0.5, 0.3333, 0.3326], ["H", 0.6667, 0.6667, 0.3326], ["H", 0.8333, 0.0, 0.3326], ["H", 0.6667, 0.1667, 0.3326], ["H", 0.8333, 0.5, 0.3326], ["H", 0.0, 0.8333, 0.3326], ["H", 0.0, 0.3333, 0.3326], ["Si", 0.0039, 0.5052, 0.9991], ["Si", 0.1713, 0.8474, 0.9975], ["Si", 0.9973, 0.0013, 0.0022], ["Si", 0.1641, 0.332, 0.9983], ["Si", 0.3368, 0.6745, 0.9998], ["Si", 0.337, 0.172, 0.0007], ["Si", 0.4959, 0.5047, 0.999], ["Si", 0.6686, 0.8396, 0.0005], ["Si", 0.5036, 0.0077, 0.0005], ["Si", 0.6714, 0.3487, 0.9973], ["Si", 0.8368, 0.6747, 0.0013], ["Si", 0.8403, 0.1703, 0.9982], ["C", 0.1691, 0.6759, 0.0116], ["C", 0.3365, 0.0053, 0.0138], ["C", 0.168, 0.1698, 0.0138], ["C", 0.3297, 0.5025, 0.0125], ["C", 0.5022, 0.8394, 0.0144], ["C", 0.503, 0.3412, 0.0127], ["C", 0.6653, 0.6699, 0.0132], ["C", 0.8322, 0.0034, 0.0147], ["C", 0.6722, 0.1776, 0.0109], ["C", 0.8373, 0.5063, 0.0132], ["C", 0.0038, 0.838, 0.0141], ["C", 0.0025, 0.3382, 0.013], ["Si", 0.167, 0.6687, 0.0526], ["Si", 0.3333, 0.0002, 0.0535], ["Si", 0.167, 0.1676, 0.0535], ["Si", 0.3322, 0.4999, 0.0529], ["Si", 0.5004, 0.8343, 0.0538], ["Si", 0.501, 0.3349, 0.053], ["Si", 0.666, 0.667, 0.0533], ["Si", 0.8327, 0.0007, 0.0539], ["Si", 0.6682, 0.1694, 0.0523], ["Si", 0.8338, 0.5003, 0.0532], ["Si", 0.0013, 0.834, 0.0537], ["Si", 0.0005, 0.334, 0.053], ["C", 0.1667, 0.5, 0.0668], ["C", 0.3333, 0.8333, 0.0668], ["C", 0.1667, 1.0, 0.0668], ["C", 0.3333, 0.3333, 0.0668], ["C", 0.5, 0.6667, 0.0668], ["C", 0.5, 0.1667, 0.0668], ["C", 0.6667, 0.5, 0.0668], ["C", 0.8333, 0.8333, 0.0668], ["C", 0.6667, 1.0, 0.0668], ["C", 0.8333, 0.3333, 0.0668], ["C", 0.0, 0.6667, 0.0668], ["C", 0.0, 0.1667, 0.0668], ["Si", 0.1667, 0.5, 0.1071], ["Si", 0.3333, 0.8333, 0.1071], ["Si", 0.1667, 1.0, 0.1071], ["Si", 0.3333, 0.3333, 0.1071], ["Si", 0.5, 0.6667, 0.1071], ["Si", 0.5, 0.1667, 0.1071], ["Si", 0.6667, 0.5, 0.1071], ["Si", 0.8333, 0.8333, 0.1071], ["Si", 0.6667, 1.0, 0.1071], ["Si", 0.8333, 0.3333, 0.1071], ["Si", 0.0, 0.6667, 0.1071], ["Si", 0.0, 0.1667, 0.1071], ["C", 0.1667, 0.6667, 0.1206], ["C", 0.3333, 0.0, 0.1206], ["C", 0.1667, 0.1667, 0.1206], ["C", 0.3333, 0.5, 0.1206], ["C", 0.5, 0.8333, 0.1206], ["C", 0.5, 0.3333, 0.1206], ["C", 0.6667, 0.6667, 0.1206], ["C", 0.8333, 0.0, 0.1206], ["C", 0.6667, 0.1667, 0.1206], ["C", 0.8333, 0.5, 0.1206], ["C", 0.0, 0.8333, 0.1206], ["C", 0.0, 0.3333, 0.1206], ["Si", 0.1667, 0.6667, 0.1607], ["Si", 0.3333, 0.0, 0.1607], ["Si", 0.1667, 0.1667, 0.1607], ["Si", 0.3333, 0.5, 0.1607], ["Si", 0.5, 0.8333, 0.1607], ["Si", 0.5, 0.3333, 0.1607], ["Si", 0.6667, 0.6667, 0.1607], ["Si", 0.8333, 0.0, 0.1607], ["Si", 0.6667, 0.1667, 0.1607], ["Si", 0.8333, 0.5, 0.1607], ["Si", 0.0, 0.8333, 0.1607], ["Si", 0.0, 0.3333, 0.1607], ["C", 1.0, 0.5, 0.174], ["C", 0.1667, 0.8333, 0.174], ["C", 0.0, 0.0, 0.174], ["C", 0.1667, 0.3333, 0.174], ["C", 0.3333, 0.6667, 0.174], ["C", 0.3333, 0.1667, 0.174], ["C", 0.5, 0.5, 0.174], ["C", 0.6667, 0.8333, 0.174], ["C", 0.5, 1.0, 0.174], ["C", 0.6667, 0.3333, 0.174], ["C", 0.8333, 0.6667, 0.174], ["C", 0.8333, 0.1667, 0.174], ["Si", 1.0, 0.5, 0.2143], ["Si", 0.1667, 0.8333, 0.2143], ["Si", 0.0, 0.0, 0.2143], ["Si", 0.1667, 0.3333, 0.2143], ["Si", 0.3333, 0.6667, 0.2143], ["Si", 0.3333, 0.1667, 0.2143], ["Si", 0.5, 0.5, 0.2143], ["Si", 0.6667, 0.8333, 0.2143], ["Si", 0.5, 1.0, 0.2143], ["Si", 0.6667, 0.3333, 0.2143], ["Si", 0.8333, 0.6667, 0.2143], ["Si", 0.8333, 0.1667, 0.2143], ["C", 0.1667, 0.6667, 0.2277], ["C", 0.3333, 0.0, 0.2277], ["C", 0.1667, 0.1667, 0.2277], ["C", 0.3333, 0.5, 0.2277], ["C", 0.5, 0.8333, 0.2277], ["C", 0.5, 0.3333, 0.2277], ["C", 0.6667, 0.6667, 0.2277], ["C", 0.8333, 0.0, 0.2277], ["C", 0.6667, 0.1667, 0.2277], ["C", 0.8333, 0.5, 0.2277], ["C", 0.0, 0.8333, 0.2277], ["C", 0.0, 0.3333, 0.2277], ["H", 0.1667, 0.6667, 0.2505], ["H", 0.3333, 0.0, 0.2505], ["H", 0.1667, 0.1667, 0.2505], ["H", 0.3333, 0.5, 0.2505], ["H", 0.5, 0.8333, 0.2505], ["H", 0.5, 0.3333, 0.2505], ["H", 0.6667, 0.6667, 0.2505], ["H", 0.8333, 0.0, 0.2505], ["H", 0.6667, 0.1667, 0.2505], ["H", 0.8333, 0.5, 0.2505], ["H", 0.0, 0.8333, 0.2505], ["H", 0.0, 0.3333, 0.2505], ["Ge", 0.8336, 0.9087, 0.7222], ["O", 0.3812, 0.583, 0.7159], ["Ge", 0.2444, 0.0397, 0.9411], ["O", 0.0165, 0.9059, 0.8093], ["O", 0.6329, 0.4718, 0.6635], ["O", 0.4693, 0.1349, 0.7308], ["Ge", 0.3617, 0.5772, 0.7528], ["Ge", 0.02, 0.707, 0.7552], ["O", 0.3504, 0.7434, 0.808], ["O", 0.5042, 1.0, 0.9656], ["O", 0.651, 0.5913, 0.9192], ["O", 0.9121, 0.8258, 0.7029], ["O", 0.8941, 0.208, 0.7715], ["O", 0.6447, 0.2665, 0.898], ["O", 0.041, 0.0723, 0.8598], ["Ge", 0.1738, 0.0034, 0.7899], ["O", 0.3586, 0.0497, 0.9122], ["O", 0.906, 0.0536, 0.6645], ["Ge", 0.6952, 0.3492, 0.6601], ["O", 0.7057, 0.7378, 0.81], ["O", 0.0068, 0.5038, 0.9647], ["Ge", 0.6763, 0.7159, 0.7742], ["O", 0.5251, 0.7241, 0.7643], ["O", 0.2009, 0.1761, 0.7824], ["O", 0.8899, 0.5806, 0.9184], ["O", 0.4831, 0.5078, 0.9646], ["O", 0.0316, 0.3497, 0.6868], ["Ge", 0.1682, 0.1695, 0.6339], ["Ge", 0.9135, 0.2151, 0.8093], ["Ge", 0.8146, 0.318, 0.8836], ["O", 0.3272, 0.3902, 0.8367], ["B", 0.8314, 0.428, 0.8301], ["O", 0.9666, 0.0959, 0.7208], ["O", 0.6749, 0.3227, 0.6214], ["Ge", 0.9227, 0.9452, 0.8353], ["Ge", 0.7362, 0.2003, 0.7583], ["O", 0.338, 0.6761, 0.616], ["O", 0.0206, 0.0152, 0.6174], ["Ge", 0.5098, 0.8513, 0.9513], ["O", 0.1333, 0.0941, 0.9253], ["O", 0.1046, 0.6846, 0.7234], ["O", 0.3195, 0.1698, 0.6185], ["O", 0.7029, 0.1721, 0.7212], ["B", 0.2608, 0.268, 0.7599], ["Ge", 0.4296, 0.8277, 0.84], ["O", 0.6485, 0.8271, 0.6162], ["O", 0.3168, 0.012, 0.8084], ["O", 0.1888, 0.6758, 0.919], ["O", 0.145, 0.3428, 0.8707], ["O", 0.9729, 0.7443, 0.6626], ["O", 0.8639, 0.1624, 0.9646], ["O", 0.2656, 0.2239, 0.7321], ["O", 0.2047, 0.7119, 0.6649], ["O", 0.1546, 0.8287, 0.6169], ["B", 0.8774, 0.773, 0.6758], ["O", 0.227, 0.9662, 0.6957], ["O", 0.812, 0.3026, 0.8167], ["O", 0.3682, 0.5551, 0.9069], ["O", 0.1857, 0.1996, 0.6706], ["Ge", 0.2842, 0.0716, 0.7263], ["O", 0.0054, 0.5291, 0.6194], ["O", 0.4097, 0.323, 0.9171], ["B", 0.2414, 0.7009, 0.7882], ["O", 0.8563, 0.4546, 0.8582], ["Ge", 0.6902, 0.4335, 0.7857], ["Ge", 0.341, 0.7033, 0.9003], ["O", 0.4983, 0.8512, 0.9148], ["O", 0.8295, 0.1476, 0.6161], ["O", 0.6625, 0.8632, 0.7111], ["Ge", 0.5045, 0.1066, 0.8071], ["O", 0.8416, 0.6883, 0.967], ["O", 0.5901, 0.0714, 0.7788], ["O", 0.4824, 0.9635, 0.6165], ["O", 0.5701, 0.2225, 0.685], ["O", 0.4143, 0.2526, 0.862], ["O", 0.6577, 0.8429, 0.9655], ["O", 0.9591, 0.3809, 0.908], ["O", 0.4654, 0.6846, 0.663], ["O", 0.35, 0.1727, 0.9666], ["O", 0.762, 0.3763, 0.7589], ["O", 0.8121, 0.6537, 0.6161], ["O", 0.153, 0.3091, 0.9636], ["Ge", 0.7545, 0.5508, 0.9423], ["O", 0.5699, 0.5044, 0.8536], ["Ge", 0.4621, 0.2217, 0.8963], ["O", 0.1647, 0.3183, 0.6178], ["O", 0.9203, 0.1198, 0.9145], ["Ge", 0.2243, 0.7973, 0.6982], ["B", 0.9159, 0.3555, 0.6763], ["O", 0.7975, 0.2359, 0.6641], ["Ge", 0.4661, 0.4979, 0.9274], ["O", 0.5371, 0.7599, 0.8537], ["B", 0.581, 0.1753, 0.7114], ["Ge", 0.0672, 0.686, 0.6415], ["Ge", 0.0314, 0.1832, 0.6884], ["Ge", 0.7685, 0.071, 0.6493], ["O", 0.1716, 0.9456, 0.7536], ["O", 0.6418, 0.5412, 0.7661], ["O", 0.4055, 0.8528, 0.706], ["O", 0.8403, 0.1852, 0.8664], ["Ge", 0.4879, 0.7497, 0.698], ["O", 0.3567, 0.693, 0.9652], ["O", 0.5299, 0.0188, 0.8368], ["O", 0.8387, 0.0324, 0.818], ["O", 0.5115, 0.5247, 0.6177], ["O", 0.2288, 0.6063, 0.7669], ["O", 0.7522, 0.7558, 0.6636], ["Ge", 0.6452, 0.6871, 0.8451], ["B", 0.1851, 0.3468, 0.8428], ["Ge", 0.9916, 0.1772, 0.881], ["O", 0.1429, 0.7448, 0.7871], ["O", 0.5406, 0.2863, 0.8027], ["Ge", 0.0208, 0.5375, 0.9283], ["O", 0.8117, 0.5235, 0.8137], ["O", 0.3201, 0.4099, 0.7658], ["Ge", 0.4894, 0.8131, 0.6356], ["O", 0.5979, 0.9554, 0.6609], ["O", 0.9837, 0.9909, 0.9683], ["O", 0.8275, 0.8583, 0.7576], ["O", 0.8179, 0.8005, 0.8587], ["O", 0.8851, 0.4648, 0.674], ["B", 0.4342, 0.3821, 0.8513], ["O", 0.3015, 0.7542, 0.8676], ["Ge", 0.6653, 0.61, 0.6401], ["O", 0.0938, 0.3249, 0.82], ["O", 0.1806, 0.8767, 0.9627], ["O", 0.6807, 0.385, 0.9626], ["Ge", 0.0133, 0.1401, 0.9466]]}, "structure_after_r2scan": {"lattice_angstrom": [[9.228, 5.328, 0.0], [-9.228, 5.328, 0.0], [0.0, 0.0, 47.0]], "sites_fractional": [["Si", 0.9997, 0.502, 0.584], ["Si", 0.1645, 0.8308, 0.5825], ["Si", 0.0015, 0.9986, 0.5828], ["Si", 0.1653, 0.33, 0.5833], ["Si", 0.3323, 0.665, 0.5816], ["Si", 0.3323, 0.1654, 0.5837], ["Si", 0.5004, 0.5012, 0.5833], ["Si", 0.6639, 0.8313, 0.582], ["Si", 0.4954, 0.9904, 0.5834], ["Si", 0.6672, 0.3266, 0.5866], ["Si", 0.8272, 0.6607, 0.5823], ["Si", 0.8304, 0.1596, 0.5826], ["C", 0.165, 0.6645, 0.5691], ["C", 0.3318, 0.9986, 0.5703], ["C", 0.1665, 0.165, 0.569], ["C", 0.3312, 0.4962, 0.5699], ["C", 0.4984, 0.8293, 0.568], ["C", 0.5017, 0.3319, 0.5716], ["C", 0.6646, 0.6653, 0.5688], ["C", 0.8332, 0.9957, 0.5693], ["C", 0.6632, 0.1613, 0.5707], ["C", 0.8303, 0.4942, 0.5704], ["C", 0.9962, 0.8291, 0.5698], ["C", 0.998, 0.3322, 0.5711], ["Si", 0.1662, 0.6663, 0.5294], ["Si", 0.3334, 0.0001, 0.5299], ["Si", 0.167, 0.1667, 0.5295], ["Si", 0.3332, 0.4992, 0.5297], ["Si", 0.5001, 0.833, 0.529], ["Si", 0.501, 0.3332, 0.5305], ["Si", 0.6664, 0.6668, 0.5293], ["Si", 0.8335, 0.9991, 0.5294], ["Si", 0.666, 0.1662, 0.5302], ["Si", 0.8326, 0.4983, 0.5301], ["Si", 0.9993, 0.8328, 0.5297], ["Si", 0.9999, 0.3337, 0.5302], ["C", 0.1667, 0.5, 0.5162], ["C", 0.3333, 0.8333, 0.5162], ["C", 0.1667, 1.0, 0.5162], ["C", 0.3333, 0.3333, 0.5162], ["C", 0.5, 0.6667, 0.5162], ["C", 0.5, 0.1667, 0.5162], ["C", 0.6667, 0.5, 0.5162], ["C", 0.8333, 0.8333, 0.5162], ["C", 0.6667, 1.0, 0.5162], ["C", 0.8333, 0.3333, 0.5162], ["C", 0.0, 0.6667, 0.5162], ["C", 0.0, 0.1667, 0.5162], ["Si", 0.1667, 0.5, 0.4759], ["Si", 0.3333, 0.8333, 0.4759], ["Si", 0.1667, 1.0, 0.4759], ["Si", 0.3333, 0.3333, 0.4759], ["Si", 0.5, 0.6667, 0.4759], ["Si", 0.5, 0.1667, 0.4759], ["Si", 0.6667, 0.5, 0.4759], ["Si", 0.8333, 0.8333, 0.4759], ["Si", 0.6667, 1.0, 0.4759], ["Si", 0.8333, 0.3333, 0.4759], ["Si", 0.0, 0.6667, 0.4759], ["Si", 0.0, 0.1667, 0.4759], ["C", 0.1667, 0.6667, 0.4625], ["C", 0.3333, 0.0, 0.4625], ["C", 0.1667, 0.1667, 0.4625], ["C", 0.3333, 0.5, 0.4625], ["C", 0.5, 0.8333, 0.4625], ["C", 0.5, 0.3333, 0.4625], ["C", 0.6667, 0.6667, 0.4625], ["C", 0.8333, 0.0, 0.4625], ["C", 0.6667, 0.1667, 0.4625], ["C", 0.8333, 0.5, 0.4625], ["C", 0.0, 0.8333, 0.4625], ["C", 0.0, 0.3333, 0.4625], ["Si", 0.1667, 0.6667, 0.4223], ["Si", 0.3333, 0.0, 0.4223], ["Si", 0.1667, 0.1667, 0.4223], ["Si", 0.3333, 0.5, 0.4223], ["Si", 0.5, 0.8333, 0.4223], ["Si", 0.5, 0.3333, 0.4223], ["Si", 0.6667, 0.6667, 0.4223], ["Si", 0.8333, 0.0, 0.4223], ["Si", 0.6667, 0.1667, 0.4223], ["Si", 0.8333, 0.5, 0.4223], ["Si", 0.0, 0.8333, 0.4223], ["Si", 0.0, 0.3333, 0.4223], ["C", 1.0, 0.5, 0.4091], ["C", 0.1667, 0.8333, 0.4091], ["C", 0.0, 0.0, 0.4091], ["C", 0.1667, 0.3333, 0.4091], ["C", 0.3333, 0.6667, 0.4091], ["C", 0.3333, 0.1667, 0.4091], ["C", 0.5, 0.5, 0.4091], ["C", 0.6667, 0.8333, 0.4091], ["C", 0.5, 1.0, 0.4091], ["C", 0.6667, 0.3333, 0.4091], ["C", 0.8333, 0.6667, 0.4091], ["C", 0.8333, 0.1667, 0.4091], ["Si", 1.0, 0.5, 0.3688], ["Si", 0.1667, 0.8333, 0.3688], ["Si", 0.0, 0.0, 0.3688], ["Si", 0.1667, 0.3333, 0.3688], ["Si", 0.3333, 0.6667, 0.3688], ["Si", 0.3333, 0.1667, 0.3688], ["Si", 0.5, 0.5, 0.3688], ["Si", 0.6667, 0.8333, 0.3688], ["Si", 0.5, 1.0, 0.3688], ["Si", 0.6667, 0.3333, 0.3688], ["Si", 0.8333, 0.6667, 0.3688], ["Si", 0.8333, 0.1667, 0.3688], ["C", 0.1667, 0.6667, 0.3554], ["C", 0.3333, 0.0, 0.3554], ["C", 0.1667, 0.1667, 0.3554], ["C", 0.3333, 0.5, 0.3554], ["C", 0.5, 0.8333, 0.3554], ["C", 0.5, 0.3333, 0.3554], ["C", 0.6667, 0.6667, 0.3554], ["C", 0.8333, 0.0, 0.3554], ["C", 0.6667, 0.1667, 0.3554], ["C", 0.8333, 0.5, 0.3554], ["C", 0.0, 0.8333, 0.3554], ["C", 0.0, 0.3333, 0.3554], ["H", 0.1667, 0.6667, 0.3326], ["H", 0.3333, 0.0, 0.3326], ["H", 0.1667, 0.1667, 0.3326], ["H", 0.3333, 0.5, 0.3326], ["H", 0.5, 0.8333, 0.3326], ["H", 0.5, 0.3333, 0.3326], ["H", 0.6667, 0.6667, 0.3326], ["H", 0.8333, 0.0, 0.3326], ["H", 0.6667, 0.1667, 0.3326], ["H", 0.8333, 0.5, 0.3326], ["H", 0.0, 0.8333, 0.3326], ["H", 0.0, 0.3333, 0.3326], ["Si", 0.0032, 0.5025, 0.9993], ["Si", 0.1706, 0.8445, 0.9978], ["Si", 0.9981, 0.9994, 0.0023], ["Si", 0.1644, 0.3303, 0.9984], ["Si", 0.3362, 0.6717, 1.0], ["Si", 0.3371, 0.1696, 0.0009], ["Si", 0.4956, 0.501, 0.999], ["Si", 0.6685, 0.8371, 0.0004], ["Si", 0.503, 0.0046, 0.0002], ["Si", 0.6712, 0.3459, 0.9976], ["Si", 0.8374, 0.6722, 0.001], ["Si", 0.8404, 0.1685, 0.9983], ["C", 0.168, 0.6727, 0.0117], ["C", 0.3361, 0.0024, 0.0139], ["C", 0.1679, 0.1674, 0.0139], ["C", 0.3296, 0.5, 0.0125], ["C", 0.5015, 0.8366, 0.0143], ["C", 0.5022, 0.338, 0.013], ["C", 0.6652, 0.6669, 0.0128], ["C", 0.8318, 0.0007, 0.0147], ["C", 0.671, 0.1742, 0.0109], ["C", 0.8368, 0.5036, 0.0133], ["C", 0.0029, 0.8353, 0.0142], ["C", 0.0017, 0.3357, 0.0132], ["Si", 0.1671, 0.6685, 0.0526], ["Si", 0.3337, 0.0, 0.0535], ["Si", 0.1673, 0.1675, 0.0535], ["Si", 0.3324, 0.4997, 0.053], ["Si", 0.5006, 0.8342, 0.0537], ["Si", 0.5012, 0.3347, 0.0531], ["Si", 0.6663, 0.6668, 0.0531], ["Si", 0.8329, 0.0005, 0.0539], ["Si", 0.6683, 0.169, 0.0523], ["Si", 0.8341, 0.5003, 0.0532], ["Si", 0.0013, 0.8338, 0.0537], ["Si", 0.0007, 0.3339, 0.053], ["C", 0.1667, 0.5, 0.0668], ["C", 0.3333, 0.8333, 0.0668], ["C", 0.1667, 1.0, 0.0668], ["C", 0.3333, 0.3333, 0.0668], ["C", 0.5, 0.6667, 0.0668], ["C", 0.5, 0.1667, 0.0668], ["C", 0.6667, 0.5, 0.0668], ["C", 0.8333, 0.8333, 0.0668], ["C", 0.6667, 1.0, 0.0668], ["C", 0.8333, 0.3333, 0.0668], ["C", 0.0, 0.6667, 0.0668], ["C", 0.0, 0.1667, 0.0668], ["Si", 0.1667, 0.5, 0.1071], ["Si", 0.3333, 0.8333, 0.1071], ["Si", 0.1667, 1.0, 0.1071], ["Si", 0.3333, 0.3333, 0.1071], ["Si", 0.5, 0.6667, 0.1071], ["Si", 0.5, 0.1667, 0.1071], ["Si", 0.6667, 0.5, 0.1071], ["Si", 0.8333, 0.8333, 0.1071], ["Si", 0.6667, 1.0, 0.1071], ["Si", 0.8333, 0.3333, 0.1071], ["Si", 0.0, 0.6667, 0.1071], ["Si", 0.0, 0.1667, 0.1071], ["C", 0.1667, 0.6667, 0.1206], ["C", 0.3333, 0.0, 0.1206], ["C", 0.1667, 0.1667, 0.1206], ["C", 0.3333, 0.5, 0.1206], ["C", 0.5, 0.8333, 0.1206], ["C", 0.5, 0.3333, 0.1206], ["C", 0.6667, 0.6667, 0.1206], ["C", 0.8333, 0.0, 0.1206], ["C", 0.6667, 0.1667, 0.1206], ["C", 0.8333, 0.5, 0.1206], ["C", 0.0, 0.8333, 0.1206], ["C", 0.0, 0.3333, 0.1206], ["Si", 0.1667, 0.6667, 0.1607], ["Si", 0.3333, 0.0, 0.1607], ["Si", 0.1667, 0.1667, 0.1607], ["Si", 0.3333, 0.5, 0.1607], ["Si", 0.5, 0.8333, 0.1607], ["Si", 0.5, 0.3333, 0.1607], ["Si", 0.6667, 0.6667, 0.1607], ["Si", 0.8333, 0.0, 0.1607], ["Si", 0.6667, 0.1667, 0.1607], ["Si", 0.8333, 0.5, 0.1607], ["Si", 0.0, 0.8333, 0.1607], ["Si", 0.0, 0.3333, 0.1607], ["C", 1.0, 0.5, 0.174], ["C", 0.1667, 0.8333, 0.174], ["C", 0.0, 0.0, 0.174], ["C", 0.1667, 0.3333, 0.174], ["C", 0.3333, 0.6667, 0.174], ["C", 0.3333, 0.1667, 0.174], ["C", 0.5, 0.5, 0.174], ["C", 0.6667, 0.8333, 0.174], ["C", 0.5, 1.0, 0.174], ["C", 0.6667, 0.3333, 0.174], ["C", 0.8333, 0.6667, 0.174], ["C", 0.8333, 0.1667, 0.174], ["Si", 1.0, 0.5, 0.2143], ["Si", 0.1667, 0.8333, 0.2143], ["Si", 0.0, 0.0, 0.2143], ["Si", 0.1667, 0.3333, 0.2143], ["Si", 0.3333, 0.6667, 0.2143], ["Si", 0.3333, 0.1667, 0.2143], ["Si", 0.5, 0.5, 0.2143], ["Si", 0.6667, 0.8333, 0.2143], ["Si", 0.5, 1.0, 0.2143], ["Si", 0.6667, 0.3333, 0.2143], ["Si", 0.8333, 0.6667, 0.2143], ["Si", 0.8333, 0.1667, 0.2143], ["C", 0.1667, 0.6667, 0.2277], ["C", 0.3333, 0.0, 0.2277], ["C", 0.1667, 0.1667, 0.2277], ["C", 0.3333, 0.5, 0.2277], ["C", 0.5, 0.8333, 0.2277], ["C", 0.5, 0.3333, 0.2277], ["C", 0.6667, 0.6667, 0.2277], ["C", 0.8333, 0.0, 0.2277], ["C", 0.6667, 0.1667, 0.2277], ["C", 0.8333, 0.5, 0.2277], ["C", 0.0, 0.8333, 0.2277], ["C", 0.0, 0.3333, 0.2277], ["H", 0.1667, 0.6667, 0.2505], ["H", 0.3333, 0.0, 0.2505], ["H", 0.1667, 0.1667, 0.2505], ["H", 0.3333, 0.5, 0.2505], ["H", 0.5, 0.8333, 0.2505], ["H", 0.5, 0.3333, 0.2505], ["H", 0.6667, 0.6667, 0.2505], ["H", 0.8333, 0.0, 0.2505], ["H", 0.6667, 0.1667, 0.2505], ["H", 0.8333, 0.5, 0.2505], ["H", 0.0, 0.8333, 0.2505], ["H", 0.0, 0.3333, 0.2505], ["Ge", 0.8338, 0.8841, 0.7222], ["O", 0.4135, 0.561, 0.7164], ["Ge", 0.2439, 0.0345, 0.9416], ["O", 0.0299, 0.878, 0.8116], ["O", 0.6187, 0.4476, 0.6634], ["O", 0.472, 0.1023, 0.7325], ["Ge", 0.3726, 0.5526, 0.7522], ["Ge", 0.0302, 0.6991, 0.7517], ["O", 0.3094, 0.6808, 0.8083], ["O", 0.5027, 0.993, 0.9653], ["O", 0.654, 0.5916, 0.9206], ["O", 0.9131, 0.8013, 0.7034], ["O", 0.9075, 0.1836, 0.7715], ["O", 0.6447, 0.2215, 0.8983], ["O", 0.0382, 0.0306, 0.8613], ["Ge", 0.1783, 0.9769, 0.7903], ["O", 0.3548, 0.031, 0.9137], ["O", 0.8836, 0.0252, 0.666], ["Ge", 0.686, 0.3285, 0.6605], ["O", 0.7303, 0.7071, 0.8103], ["O", 0.0037, 0.4968, 0.9649], ["Ge", 0.6828, 0.6813, 0.7749], ["O", 0.5252, 0.6863, 0.7701], ["O", 0.2145, 0.152, 0.7842], ["O", 0.8835, 0.5573, 0.9177], ["O", 0.4764, 0.4951, 0.9647], ["O", 0.0132, 0.3226, 0.6891], ["Ge", 0.1682, 0.166, 0.6333], ["Ge", 0.9184, 0.1823, 0.8095], ["Ge", 0.8177, 0.281, 0.8846], ["O", 0.3297, 0.3562, 0.8376], ["B", 0.832, 0.3896, 0.8311], ["O", 0.9672, 0.0706, 0.7211], ["O", 0.6719, 0.3137, 0.6215], ["Ge", 0.9207, 0.9084, 0.8358], ["Ge", 0.7513, 0.1757, 0.7571], ["O", 0.3357, 0.6703, 0.616], ["O", 0.0193, 0.0115, 0.6177], ["Ge", 0.5074, 0.8439, 0.951], ["O", 0.1423, 0.1011, 0.9258], ["O", 0.0938, 0.6576, 0.7206], ["O", 0.3207, 0.1671, 0.6188], ["O", 0.7083, 0.1522, 0.7205], ["B", 0.2652, 0.2427, 0.7611], ["Ge", 0.4141, 0.7755, 0.8376], ["O", 0.6528, 0.8322, 0.6172], ["O", 0.3215, 0.9603, 0.8022], ["O", 0.1834, 0.6556, 0.9188], ["O", 0.1477, 0.3037, 0.872], ["O", 0.9754, 0.7231, 0.6634], ["O", 0.8644, 0.1593, 0.9648], ["O", 0.2731, 0.1982, 0.7337], ["O", 0.2079, 0.697, 0.6632], ["O", 0.1571, 0.8263, 0.617], ["B", 0.8776, 0.75, 0.676], ["O", 0.2305, 0.9437, 0.6959], ["O", 0.8139, 0.2653, 0.8174], ["O", 0.3608, 0.5298, 0.9079], ["O", 0.1726, 0.1818, 0.6704], ["Ge", 0.2903, 0.0474, 0.7264], ["O", 0.0042, 0.5197, 0.6192], ["O", 0.4367, 0.3147, 0.917], ["B", 0.2232, 0.6553, 0.7851], ["O", 0.8583, 0.4171, 0.8591], ["Ge", 0.6913, 0.3942, 0.7866], ["Ge", 0.336, 0.6787, 0.901], ["O", 0.4932, 0.8302, 0.9145], ["O", 0.8336, 0.1446, 0.6167], ["O", 0.6599, 0.8439, 0.7146], ["Ge", 0.5097, 0.0617, 0.8042], ["O", 0.8475, 0.6828, 0.9668], ["O", 0.6083, 0.0388, 0.7771], ["O", 0.4862, 0.9607, 0.6172], ["O", 0.5639, 0.2044, 0.687], ["O", 0.4167, 0.2178, 0.8624], ["O", 0.6564, 0.839, 0.9656], ["O", 0.9589, 0.3556, 0.9098], ["O", 0.467, 0.6681, 0.6624], ["O", 0.3502, 0.168, 0.9669], ["O", 0.7755, 0.3508, 0.76], ["O", 0.8104, 0.6448, 0.6167], ["O", 0.1514, 0.3061, 0.9638], ["Ge", 0.7576, 0.5448, 0.9422], ["O", 0.5753, 0.4669, 0.8531], ["Ge", 0.4693, 0.197, 0.8969], ["O", 0.1657, 0.3164, 0.6182], ["O", 0.9117, 0.0915, 0.9153], ["Ge", 0.2254, 0.7739, 0.6965], ["B", 0.9, 0.331, 0.6776], ["O", 0.7854, 0.2148, 0.6636], ["Ge", 0.469, 0.4825, 0.9275], ["O", 0.517, 0.6986, 0.8484], ["B", 0.5828, 0.1531, 0.7121], ["Ge", 0.071, 0.6781, 0.6398], ["Ge", 0.0154, 0.1579, 0.6879], ["Ge", 0.7564, 0.0499, 0.6477], ["O", 0.1635, 0.9141, 0.7532], ["O", 0.6403, 0.5025, 0.7678], ["O", 0.3944, 0.8104, 0.7088], ["O", 0.8455, 0.1517, 0.8668], ["Ge", 0.4946, 0.7284, 0.6975], ["O", 0.3551, 0.6879, 0.9654], ["O", 0.5244, 0.9647, 0.8334], ["O", 0.8443, 0.999, 0.8172], ["O", 0.5096, 0.5215, 0.6179], ["O", 0.2388, 0.5931, 0.761], ["O", 0.7498, 0.7308, 0.6652], ["Ge", 0.6462, 0.6482, 0.8438], ["B", 0.1874, 0.3113, 0.844], ["Ge", 0.9932, 0.1386, 0.8821], ["O", 0.1121, 0.6862, 0.7847], ["O", 0.5418, 0.2409, 0.8022], ["Ge", 0.0155, 0.5167, 0.9282], ["O", 0.8085, 0.4837, 0.815], ["O", 0.3086, 0.3823, 0.7667], ["Ge", 0.4852, 0.8025, 0.6357], ["O", 0.588, 0.938, 0.6625], ["O", 0.9859, 0.9883, 0.9684], ["O", 0.8321, 0.8199, 0.757], ["O", 0.8083, 0.7707, 0.8602], ["O", 0.8693, 0.4402, 0.6769], ["B", 0.4375, 0.3468, 0.8514], ["O", 0.3006, 0.7223, 0.8673], ["Ge", 0.6607, 0.5901, 0.6403], ["O", 0.096, 0.2903, 0.8212], ["O", 0.1781, 0.8722, 0.9631], ["O", 0.6796, 0.3807, 0.963], ["Ge", 0.0127, 0.1366, 0.947]]}, "definitions": "The barrier for holes is the channel's valence edge less the insulator's, and that for electrons is the insulator's conduction edge less the channel's. By our own rule, the glass's valence edge passes over one filled level for every 20 anions, which in oxides usually puts it 0.2 to 0.7 eV under the highest, and with nitrogen can put it further. Its conduction edge passes over up to as many empty levels that are spread over fewer than ten atoms.", "run_times": ["r²SCAN and HSE06 on the channel's crystal (8 atoms): 8 s on 16 vCPUs (Intel Xeon).", "melt, quench and vibrations of the glass with PET-MAD, 6 runs (116 atoms): 2,607 to 2,742 s each on 4 vCPUs (AMD EPYC).", "r²SCAN relaxation of the glass in the DFT code, 6 runs (116 atoms): 144 to 982 s each on 16 vCPUs (AMD EPYC, Intel Xeon).", "levels of the glass in the DFT code, once with HSE06 and twice with dielectric-dependent PBE0, 6 runs (116 atoms): 396 to 903 s each on 16 vCPUs (AMD EPYC, Intel Xeon).", "melt and quench of the insulator on the channel with PET-MAD, 10 runs (296 atoms): 1,348 to 2,479 s each on 16 vCPUs (AMD EPYC).", "r²SCAN relaxation of the stack in the DFT code, 10 runs (392 atoms): 309 to 595 s each on 16 vCPUs (AMD EPYC, Intel Xeon)."]}